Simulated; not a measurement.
{"formula": "Mg2Cu3", "space_group": "Cmce", "property": "Bader charges", "method": {"name": "r²SCAN, with Bader's analysis of the density", "program": "our DFT code", "known_error": "In our tests on over 100 crystals, our DFT code's and VASP's mean charges of an element differed by 0.01 e in the median, and by about 0.3 e at most, in perchlorates, where our DFT code's match a calculation with all the electrons."}, "notes": ["Sites are numbered by element in the order of the structure's list, and are given only where an element's atoms differ by 0.05 e or more.", "A Bader charge is not an oxidation state: in a salt it's usually smaller, and in an alloy it also counts how the atoms share the space.", "Our own script averages the atoms' charges, and gives any maximum of the density on a bond between two like atoms of a non-metal or metalloid to those atoms.", "Electrons between the atoms, as in an electride, count as an atom's unless the density has a maximum there."], "structure": {"cell": {"a": 4.905, "b": 8.52, "c": 7.421}, "sites": [["Mg", "8f", 0, 0.1585, 0.4108], ["Cu", "4a", 0, 0, 0], ["Cu", "8e", 0.25, 0.4013, 0.25]], "relaxed_in": "r²SCAN", "starting_structure": "a calculated one from the Alexandria database"}, "values": {"mean_charges_e": {"Mg": 1.53, "Cu": -1.02}, "charges_of_unlike_sites_e": {"Cu1": -0.79, "Cu2": -1.14}, "mean_basin_volumes_Å3": {"Mg": 6.7, "Cu": 21.4}}, "ground_state": {"method": "r²SCAN", "program": "our DFT code", "energy_above_hull_meV_per_atom": 80, "magnetic_order": "none"}, "run_times": {"this_property": ["Our DFT code, r²SCAN single point with Bader charges (10 atoms, 600 k-points): 27 s on 4 vCPUs (AMD EPYC)."]}}